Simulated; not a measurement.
{"formula": "CsReO2Cl4", "space_group": "P2_1/c", "property": "band gap", "method": {"name": "HSE06, without phonons or spin–orbit coupling, but for the values that name the coupling", "program": "dft", "known_error": "In our tests on 25 oxides of early transition metals to which it gave 2 to 4 eV, HSE06 missed the measured gap, mostly an edge of absorption, by 0.4 eV on average, and was usually too wide."}, "notes": ["The change that spin–orbit coupling makes to the gap is from HSE06 made self-consistent with it."], "caution": "The crystal's structure or ground state is in some doubt; see the notes after the results.", "structure": {"cell": {"a": 6.742, "b": 10.519, "c": 11.924, "beta": 90.5}, "sites": [["Cs", "4e", 0.1854, 0.1132, 0.1501], ["Re", "4e", 0.3169, 0.6898, 0.053], ["O", "4e", 0.2749, 0.5704, 0.145], ["O", "4e", 0.4659, 0.1497, 0.5079], ["Cl", "4e", 0.0013, 0.7108, 0.6184], ["Cl", "4e", 0.1201, 0.6049, 0.9122], ["Cl", "4e", 0.3153, 0.6145, 0.4347], ["Cl", "4e", 0.4676, 0.6802, 0.6864]], "relaxed_in": "r²SCAN", "starting_structure": "a measured one from the Crystallography Open Database"}, "values": {"band_gap_eV": 2.66, "gap_type": "direct", "valence_top_at": "Γ", "conduction_bottom_at": "Γ", "least_direct_gap_eV": 2.66, "band_gap_with_spin_orbit_eV": 2.56, "least_direct_gap_with_spin_orbit_eV": 2.56}, "ground_state": {"method": "r²SCAN", "program": "dft", "energy_above_hull_meV_per_atom": 0, "band_gap_eV": 1.77, "band_gap_with_spin_orbit_eV": 1.68, "magnetic_order": "none"}, "notes_on_the_results": {"notes": ["The remaining notes are on the crystal's structure and ground state.", "Its volume ends 6% larger than in the measured structure from which it began, which is beyond the usual error."]}, "run_times": {"this_property": ["HSE06 single point with band energies (32 atoms, 12 k-points, bands at 6 k-points): 44 s on 32 vCPUs (AMD EPYC).", "HSE06 single point (32 atoms, 6 k-points): 19 s on 32 vCPUs (AMD EPYC).", "HSE06+SOC single point (32 atoms, 6 k-points): 90 s on 32 vCPUs (AMD EPYC).", "Together these used 82 vCPU-minutes."]}}